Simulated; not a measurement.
{"formula": "RhIrZnSi", "space_group": "F-43m", "property": "plasma frequency and Fermi velocity", "method": {"name": "r²SCAN", "program": "The DFT code and BoltzTraP2 26.3.1", "known_error": "In our tests on 28 metals, its plasma frequencies missed the measured ones by 13% in the median and were mostly too high, most of all in the magnets Fe and FeSn, at 1.7 and 2.6 times the measured."}, "notes": ["BoltzTraP2 interpolated the bands from 328 irreducible k-points. The sums over the Fermi surface are at 300 K, without spin–orbit coupling. The plasma frequency is Drude's, unscreened. All electrons are taken to have one mean free path λ, which isn't calculated. Correlations that make electrons heavier are left out."], "values": {"plasma_frequency_eV": 5.19, "rms_fermi_velocity_1e5_m_per_s": 5.62, "resistivity_times_mean_free_path_1e-16_ohm_m2": 14.2}, "structure": {"cell": {"a": 5.917}, "sites": [["Rh", "4a", 0, 0, 0], ["Ir", "4b", 0.5, 0.5, 0.5], ["Zn", "4c", 0.25, 0.25, 0.25], ["Si", "4d", 0.75, 0.75, 0.75]], "relaxed_in": "r²SCAN", "starting_structure": "a calculated one from the Alexandria database"}, "ground_state": {"method": "r²SCAN", "program": "dft", "energy_above_hull_meV_per_atom": 77, "magnetic_order": "none"}, "notes_on_the_results": {"notes": ["On their own k-mesh, these sums have 0.42 states per eV and atom at the Fermi level."]}, "run_times": {"this_property": ["r²SCAN single point with band energies, 5 runs (4 atoms, 1,024 k-points): from 9 s (bands at 56 k-points) to 23 s (bands at 328 k-points) on 4 vCPUs, summing to 77 s.", "BoltzTraP2, band interpolation and Boltzmann transport, 3 runs (4 atoms, 5 bands): from 13 s (56 irreducible k-points) to 19 s (328 irreducible k-points) on 4 vCPUs (AMD EPYC), summing to 46 s.", "Together these used 8.2 vCPU-minutes."]}}